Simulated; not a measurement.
{"formula": "Sc4HfN4", "space_group": "R-3m", "property": "optical response and colour of a metal", "method": {"name": "r²SCAN", "program": "dft", "known_error": "In our tests on 21 metals, its reflectance near 633 nm missed the measured one by 4 percentage points in the median, but by 19 to 28 in copper, TiN and AuAl₂, and in an earlier test by 38 in VN."}, "notes": ["The spectrum is that of independent particles, without local fields or spin–orbit coupling. The free electrons' damping isn't calculated, but taken as 0.1 eV. The transitions between bands are smeared by 0.1 eV, and their lifetimes, which would smooth peaks and dips, are left out.", "A reflectance is a flat surface's at normal incidence, and the colour is that of its mirror reflection in daylight. They and ε are means over polarisations. The film is free-standing and has that mean ε, and the sunlight is AM1.5G. The sphere is far smaller than the wavelength, and a value for a range is a mean over photon energy. The dip is the lowest clear local minimum from 390 to 750 nm, and its place is only rough.", "The lowest plasmon is taken as the first energy at which ε₁ rises through zero with an ε₂ under 2, or under 5 if that zero is sharp. The strongest peak of energy loss can lie far higher. Over 8 eV ε₁ often grazes zero, so the plasmon can be many eV wide, and another zero could have counted. Its energy hasn't been tested against measurement."], "values": {"unscreened_plasma_energy_of_free_electrons_eV": 3.64, "least_unscreened_plasma_energy_over_polarisations_eV": 1.89, "polarisation_of_plasmon_and_onset": "across c", "lowest_plasmon_eV": 13.77, "interband_onset_eV": null, "reflectance_percent": {"450 nm": 11, "550 nm": 36, "633 nm": 59, "650 nm": 63}, "permittivity_at_633_nm": {"ε1": -4.0, "ε2": 3.6}, "dip_in_reflectance": {"wavelength_nm": 440, "reflectance_percent": 10}, "interband_ε2": {"0.5 eV": 39, "0.75 eV": 34, "1 eV": 32, "1.25 eV": 25, "1.5 eV": 9.2, "2 eV": 3.4, "3 eV": 2.2, "5 eV": 6.4}, "plasmonic_quality_−ε1/ε2_at_633_nm": 1.1, "colour_CIELAB": {"L*": 68, "a*": 7, "b*": 40, "C*": 41}, "sunlight_absorbed_by_an_opaque_piece_percent": 44, "daylight_through_a_10_nm_film_percent": 68, "width_of_hyperbolic_range_eV": 0.0, "absorption_of_a_small_sphere_in_water_um2_per_um3": {"400 to 700 nm": 36, "700 to 1350 nm": 7.5}, "mean_interband_ε2_from_800_to_2500_nm": 28}, "structure": {"cell": {"a": 3.2, "c": 39.372}, "sites": [["Sc", "6c", 0, 0, 0.204], ["Sc", "6c", 0, 0, 0.3995], ["Hf", "3a", 0, 0, 0], ["N", "6c", 0, 0, 0.0999], ["N", "6c", 0, 0, 0.3012]], "relaxed_in": "r²SCAN", "starting_structure": "a calculated one, made by putting other elements into a structure from the Materials Project or the Crystallography Open Database and relaxing it with the learned potential PET-OMat"}, "ground_state": {"method": "r²SCAN", "program": "dft", "energy_above_hull_meV_per_atom": 47, "magnetic_order": "none"}, "notes_on_the_results": {"notes": ["The free electrons' plasma energy is 3.64 eV (4.3 across c and 1.9 along c). The plasmon is given for light polarised across c, where the crystal conducts best. That polarisation's ε₁ first rises through zero at 2.52 eV, but with an ε₂ of 2.9 that is too damped to count as a plasmon. With such a loss a zero counts only if its width is under a fifth of its energy, and this one's width is 1.02 eV. The lowest zero that is sharp, or has little loss, is the plasmon at 13.77 eV.", "Up to 8 eV, the mean ε₂ of the transitions between bands has a local peak of 7.0 at 5.2 eV. For light polarised across c, the ε₂ of the transitions between bands is already over 1 at 0.3 eV, the lowest energy that is looked at, so no onset is given. A clear window, in which it stays under 1 just above the plasmon, is looked for only where the plasmon lies under 5 eV.", "At 633 nm, by axis, ε is −3.4 + 4.0i across c and −5.1 + 2.8i along c. Depending on the polarisation, it reflects 53% across c and 70% along c, a contrast of 17 points.", "Between 0.5 and 5 eV, a small sphere of it in water absorbs with its most prominent peak at 2.01 eV, where its cross-section for each volume is 59 μm² per μm³ and ε is −4.1 + 3.0i for the polarisation that absorbs most. The sphere's plasmon needs ε₁ near −3.5 and a small ε₂.", "From 0.3 eV, the lowest energy that is looked at, to 1.04 eV, ε₁ is negative for one polarisation and positive for another. But to count as hyperbolic it has to be larger in size than ε₂ in both, and no such range is 0.05 eV wide. Within that stretch it comes nearest at 0.48 eV, where ε is −61 + 50i across c and 33 + 49i along c."]}, "run_times": {"this_property": ["r²SCAN single point with independent-particle optics (9 atoms, 675 k-points, 63 empty bands): 30 min on 4 vCPUs (AMD EPYC)."]}}